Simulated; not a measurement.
{"defect": "a dangling bond on Si, backed by three C", "passivant": "B in place of the Si", "place": "0.7 Å into the 4H-SiC from interface 1, the Si face, (0001), of 4H-SiC under SiO₂", "stack": "SiO₂ on the polar faces of 4H-SiC (model 3)", "series": ["one dangling bond's passivants (at H183, a dangling bond on Si, backed by three C) in a stack of SiO₂ on the polar faces of 4H-SiC (model 3), by the passivant"], "model": "The clean cell has 280 atoms and is 11.1 × 11.1 Å in the plane. It repeats 15 Å of 4H-SiC and 12 Å of amorphous SiO₂, with no vacuum. In the plane the 4H-SiC has r²SCAN's lattice constant (a = 3.078 Å). The film is one small, fully bonded network of about 2.2 g/cm³, which stands in for the glass. Interface 1 has 11 Si–O bonds to the film, with one C adatom on a hollow between three Si (the H3 site). Interface 2 has six C–Si and three C–O bonds to the film. The cell is one of 48 networks that were annealed by switching bonds under a model of springs, with eight H atoms on chosen sorts of site. The learned potential PET-MAD relaxed the lowest, and r²SCAN chose among eight for a low energy, a clean gap, a small field in the channel and a usual density. The cell was aged until 47 anneals and pushes with PET-MAD proposed nothing that r²SCAN put 0.01 eV lower. r²SCAN then relaxed its atoms and its period. A real interface has many local structures, and this is only one.", "method": "Plane-wave PAW DFT in our DFT code, with waves that fade out about a cutoff of 510 eV and end at 561, the one k-point (¼, ¼, ¼) and 0.01 eV of Gaussian smearing. The meta-GGA r²SCAN and the screened hybrid HSE06 each relaxed all the atoms, at a fixed lattice. The learned potential PET-MAD, which knows no charge, relaxed 12 starts of the bare defect and 17 with the passivant, and proposed their forms. Rough neutral single points, and then the relaxed states' orbitals, suggested which charges could be stable with the Fermi level between about -1.6 and 4.7 eV on HSE06's scale below. No charge past ±4 was tried, nor past ±2 in a cell that differs from the clean one only by an O atom or an added H. r²SCAN relaxed the likeliest forms, and any that were built by rule, with the charge +1, 0 or −1 when bare and +2, +1, 0, −1 or −2 with the passivant. HSE06 relaxed the lowest of them, and further starts. Each charge's lowest state was then solved again with a free spin and a search for lower electronic states. A charge counts only if it stays at the defect, and its periodic images are removed by this study's own solution of Komsa and Pasquarello's model for layered dielectrics. The single points are only of the charges that HSE06 holds. So small a cell can't show a shallow level. A layer's band edges are calculated apart, in the same functional on a k-mesh, and lined up by the potential at its inner atoms. They are the bulk material's, and lack a thin layer's confinement, though a monolayer's are those of the lone sheet. A crystal's have r²SCAN's shift from spin–orbit coupling, which nothing else has, and a glass's lie in the tails of its bands. No energy has vibrations or temperature.", "known_errors": "Against 10 measured activation energies of H₂'s reaction with dangling bonds and of the H's loss, with zero-point terms, HSE06 was 0.35 eV off on average (16% of their size). That missed our marks, but beat predicting no change between like cases. The others' mean misses were: HISS 0.36 eV (17%), r²SCAN 0.39 eV (18%). At the Si and Ge of a channel, its barriers counted from H₂ in the gas were on average 0.33 eV too low (21%), and its energies to free an H atom 0.48 eV too high (18%). Some of the measured barriers count from H₂ dissolved in the oxide, which could move that first error by 0.1 eV (6%) either way. Those are all in Si, SiGe, SiC or SiO₂, and no other material's, passivant's or step's energy was checked. r²SCAN's anharmonic X–H stretches were on average 2.6% from 12 measured ones, some of them on free surfaces. That failed our check, as it did no better between like cases than predicting no change. Against 10 measured levels of dangling bonds at Si and SiC under SiO₂, HSE06 was 0.58 eV off on average (28% of the gap). That failed our check, as it did no better between like cases than predicting no change. On Si its +1/0 levels were on average 0.31 eV too low (28%), and its 0/−1 levels 0.13 eV too high (12%). On SiC those of a C adatom over a second-layer C, which may not be the measured centre, were 2.01 eV too high (62%). On the hollow site, which was tried afterwards, its +1/0 level was 0.43 eV too low (13%), and its 0/−1 level 0.92 eV too high (28%). Against 46 measured levels of main-group defects in bulk crystals, placed in the middle of such stacks' channels, HSE06 gave a value for 43, and was 0.13 eV off on average (7% of the gap). That missed our marks, but beat predicting no change between like cases. Against 24 measured levels of transition metals placed likewise, HSE06 was 0.18 eV off on average (13% of the gap). That passed our check. Against 9 measured levels in insulators, which are less surely assigned, HSE06 gave a value for 7, and was 0.54 eV off on average (8% of the insulator's calculated gap), mostly too low. That missed our marks, but beat predicting no change between like cases. Against 36 measured valence offsets at insulators, HSE06 was 0.73 eV off on average (36% of their size), mostly too low. That missed our marks, but beat predicting no change between like cases. HSE06's isotropic hyperfine couplings were a median of 22% from 9 measured ones. That missed our marks, but beat predicting no change between like cases. This stack's HSE06 barrier for holes from 4H-SiC into amorphous SiO₂, at its (0001) face, is 0.30 eV (11%) under the median of 4 laboratories' measurements, which span 1.1 eV. This stack's HSE06 barrier for electrons from the valence edge of 4H-SiC into amorphous SiO₂, at its (0001) face, is 1.05 eV (18%) under one laboratory's measurement. A 4×4 k-mesh moved r²SCAN's formation energies of seven defects by up to 0.03 eV (about 1%) in a stack on Si that is 12 Å wide, and a Si vacancy's by 0.18 eV (about 5%) in one of 11 Å. The search for forms had one round unless the method says two, and it can miss a lower one, above all in a glass. After one round, a harder search put some charge over 0.1 eV lower in r²SCAN in 18 of 70 random defects, by 0.55 eV on average (19% of those formation energies) and up to 1.3. After two, a third round did so in 8 of 50 others, by 0.47 eV on average (23% of those formation energies) and up to 1.0. A state with fewer than two unpaired electrons had our DFT code's light search for lower electronic states, and its standard one lowered none of 180 such states. In 139 defects, VASP's r²SCAN levels on the same structures differed by 0.02 eV on average (0.8% of the first layer's HSE06 gap). In 73 cases drawn at random, a wider search from another seed found a passivated form over 0.1 eV lower in r²SCAN for 21, by up to 3.44 eV (74% of its binding energy). In 69 cases, VASP's r²SCAN binding energy on the same structures differed by 0.03 eV on average (0.5%).", "notes": ["With the passivant: At a level outside the gap of 4H-SiC, one of the two charges would in time give its carrier to those bands. It stays at the defect here, since this thin cell's gap is wider or its own atoms hold it."], "conventions": "Edges, levels and orbitals count from each functional's own valence edge of 4H-SiC, where that layer comes nearest to the bare defect. A built-in field makes that edge vary with depth, which moves any energy that changes the charge. A binding energy is what it takes to remove the passivant, and a reaction energy is negative where passivation gives energy off. A solid element has its r²SCAN structure, a dense k-mesh, and no spin unless it's Cr, Mn, Fe, Co or Ni. An energy at an edge or at mid-gap has the Fermi level there in 4H-SiC, and each defect in its lowest held charge. Atoms keep their numbers in the clean stack, added ones follow those, and z runs across the layers. Each near atom is at its periodic image nearest the defect, so a bond may cross the cell's edge. An IAO charge is an atom's charge in our DFT code's intrinsic atomic orbitals.", "band_edges_eV": {"HSE06": {"4H-SiC": {"valence": 0.0, "conduction": 3.13}, "amorphous SiO₂": {"valence": -2.52, "conduction": 4.96}}, "HISS": {"4H-SiC": {"valence": 0.0, "conduction": 3.67}, "amorphous SiO₂": {"valence": -2.88, "conduction": 5.66}}, "TASK": {"4H-SiC": {"valence": 0.0, "conduction": 2.96}, "amorphous SiO₂": {"valence": -2.31, "conduction": 6.19}}, "r²SCAN": {"4H-SiC": {"valence": 0.0, "conduction": 2.6}, "amorphous SiO₂": {"valence": -2.07, "conduction": 4.29}}, "G₀W₀ from HSE06, in the bulk crystal, on HSE06's scale, with no like correction to the defect's levels": {"known_error": "G₀W₀'s edges aren't shown to be better than the hybrids'. It has no vertex terms or vibrations, its gap of Si is 1.41 eV, or 26% over the 1.12 measured at room temperature, and a start from r²SCAN made seven crystals' gaps 6 to 15% narrower.", "4H-SiC": {"valence": -0.68, "conduction": 3.01}}}, "reaction_energy_at_mid-gap_eV": {"exchanging atoms with α-rhombohedral B and Si": {"HSE06": -0.41, "HISS": -0.26, "r²SCAN": -0.34}}, "effect on the gap of 4H-SiC": {"bare, it has a deep level in the gap; with the passivant, it has a deep level in the gap": ["HSE06", "HISS", "TASK"], "bare, it has a deep level in the gap; with the passivant, it is neutral across the gap": ["r²SCAN"]}, "lowest_held_charges_as_the_Fermi_level_rises_through_that_gap": {"bare": {"HSE06": ["+1", "0", "−1"], "HISS": ["+1", "0", "−1"], "TASK": ["+1", "0", "−1"], "r²SCAN": ["+1", "0", "−1"]}, "passivated": {"HSE06": ["0", "−1"], "HISS": ["0", "−1"], "TASK": ["0", "−1"], "r²SCAN": ["0"]}}, "charge_transition_levels_eV": {"bare": {"+1/0": {"HSE06": 1.54, "HISS": 1.82, "TASK": 1.19, "r²SCAN": 1.07}, "0/−1": {"HSE06": 2.84, "HISS": 3.31, "TASK": 2.63, "r²SCAN": 2.44}}, "passivated": {"0/−1": {"HSE06": 3.13, "HISS": 3.6, "TASK": 2.93, "r²SCAN": 2.65}, "−1/−2": {"HSE06": 3.74, "HISS": 4.25, "TASK": 3.43, "r²SCAN": 3.31}}}, "agreement_of_the_functionals": {"all_give_the_reaction_with_the_elements_one_sign": true}, "bare_at_mid-gap_in_HSE06": [{"charge": "0", "net_spin_moment_mu_B": 1, "atoms": [{"atom": "Si179", "bonds_angstrom": {"C153": 1.889, "C163": 1.899, "C165": 1.909}, "bond_angles_degrees": [109.1, 110.3, 114.0], "iao_charge": 0.74, "iao_charge_in_the_clean_stack": 0.9}], "largest_move_of_a_host_atom_angstrom": {"within 5 Å": 0.03, "beyond": 0.0}, "hirshfeld_spins": {"Si179": 0.6}, "hyperfine_couplings_MHz": [{"atom": "Si179", "isotope": "Si-29", "isotropic": -584.0, "principal_values": [-727.5, -512.5, -512.0]}, {"atom": "Si148", "isotope": "Si-29", "isotropic": -35.2, "principal_values": [-41.0, -32.6, -31.9]}, {"atom": "C165", "isotope": "C-13", "isotropic": 27.5, "principal_values": [22.5, 22.8, 37.4]}, {"atom": "Si150", "isotope": "Si-29", "isotropic": -31.2, "principal_values": [-36.5, -28.9, -28.0]}], "localised_orbitals": [{"eV": 0.98, "spin": "up", "filling": 1.0, "share_on_the_near_atoms": 0.87, "largest_shares": {"Si179": 0.52}}, {"eV": 3.28, "spin": "down", "filling": 0.0, "share_on_the_near_atoms": 0.76, "largest_shares": {"Si179": 0.4}}], "included_correction_for_periodic_images_eV": 0.0}], "passivated_in_HSE06": [{"charge": "0", "net_spin_moment_mu_B": 0, "atoms": [{"atom": "B281", "bonds_angstrom": {"C153": 1.631, "C163": 1.65, "C165": 1.664}, "bond_angles_degrees": [117.7, 118.3, 121.8], "iao_charge": 0.23}], "new_bonds_angstrom": {"C153–B281": 1.63, "C163–B281": 1.65, "C165–B281": 1.66}, "largest_move_of_a_host_atom_angstrom": {"within 5 Å": 0.16, "beyond": 0.04}, "localised_orbitals": [{"eV": 3.26, "spin": "both", "filling": 0.0, "share_on_the_near_atoms": 0.65, "largest_shares": {"B281": 0.24, "Si176": 0.07, "Si150": 0.04, "Si138": 0.04}}], "included_correction_for_periodic_images_eV": 0.0, "near_atoms_angstrom": {"B281": [0.0, 0.0, 0.0], "C153": [1.2, -1.09, -0.17], "C163": [-1.55, -0.53, -0.19], "C165": [0.39, 1.62, -0.07], "Si150": [0.41, 1.73, -2.06], "Si138": [1.27, -1.2, -2.11], "Si148": [-1.69, -0.53, -2.14], "Si178": [0.75, -2.87, 0.33], "Si177": [-2.93, 0.66, 0.27], "Si171": [2.96, -0.66, 0.48], "Si180": [-0.94, 2.91, 0.43], "Si172": [2.15, 2.27, 0.5], "Si176": [-2.15, -2.4, 0.32], "C124": [1.71, 0.52, -2.71], "C135": [-1.28, 1.21, -2.74], "C134": [-0.41, -1.71, -2.81], "O271": [0.47, -2.79, 1.96]}}, {"charge": "−1", "net_spin_moment_mu_B": 1, "atoms": [{"atom": "B281", "bonds_angstrom": {"C153": 1.656, "C163": 1.665, "C165": 1.693}, "bond_angles_degrees": [118.2, 118.6, 123.0], "iao_charge": -0.03}], "new_bonds_angstrom": {"C153–B281": 1.66, "C163–B281": 1.66, "C165–B281": 1.69}, "largest_move_of_a_host_atom_angstrom": {"within 5 Å": 0.14, "beyond": 0.03}, "hirshfeld_spins": {"B281": 0.27, "Si150": 0.07, "Si138": 0.06, "Si176": 0.06}, "hyperfine_couplings_MHz": [{"atom": "Si176", "isotope": "Si-29", "isotropic": -84.2, "principal_values": [-97.6, -78.1, -76.8]}, {"atom": "B281", "isotope": "B-11", "isotropic": 38.3, "principal_values": [13.9, 14.0, 87.0]}, {"atom": "Si148", "isotope": "Si-29", "isotropic": -28.8, "principal_values": [-33.5, -27.3, -25.4]}, {"atom": "Si138", "isotope": "Si-29", "isotropic": -27.3, "principal_values": [-32.1, -25.4, -24.2]}], "localised_orbitals": [{"eV": 2.95, "spin": "up", "filling": 1.0, "share_on_the_near_atoms": 0.74, "largest_shares": {"B281": 0.29, "Si150": 0.05, "Si138": 0.05, "Si176": 0.05}}], "included_correction_for_periodic_images_eV": 0.09}, {"charge": "−2", "net_spin_moment_mu_B": 0, "atoms": [{"atom": "B281", "bonds_angstrom": {"C153": 1.683, "C163": 1.693, "C165": 1.735}, "bond_angles_degrees": [117.5, 117.7, 122.6], "iao_charge": -0.23}], "new_bonds_angstrom": {"C153–B281": 1.68, "C163–B281": 1.69, "C165–B281": 1.74}, "largest_move_of_a_host_atom_angstrom": {"within 5 Å": 0.19, "beyond": 0.04}, "localised_orbitals": [{"eV": 3.23, "spin": "both", "filling": 1.0, "share_on_the_near_atoms": 0.73, "largest_shares": {"B281": 0.24, "Si150": 0.07, "Si138": 0.06, "Si148": 0.05}}], "included_correction_for_periodic_images_eV": 0.33}], "charges_tried_and_not_held_with_the_passivant": {"r²SCAN": {"+2": "a hole lay in the stack's own filled states, wholly or in part", "+1": "a hole lay in the stack's own filled states, wholly or in part"}}, "run_times": ["r²SCAN relaxation in our DFT code, 5 runs (279 to 280 atoms): 40 to 180 s each on 16 vCPUs (AMD EPYC, Intel Xeon).", "search of the defect's forms with the learned potential PET-MAD, 2 runs (279 atoms): 338 to 373 s each on 16 vCPUs (AMD EPYC).", "r²SCAN single point with a search for lower states in our DFT code, 4 runs (279 to 280 atoms): 90 to 271 s each on 16 vCPUs (AMD EPYC).", "r²SCAN rough single points on the proposed forms in our DFT code, 3 runs (279 atoms): 51 to 104 s each on 16 vCPUs (AMD EPYC, Intel Xeon).", "HSE06 relaxation in our DFT code (280 atoms): 263 s on 16 vCPUs (AMD EPYC).", "HSE06 single point with a search for lower states in our DFT code, 4 runs (279 to 280 atoms): 31 to 43 s each on one H200.", "HSE06 relaxation in our DFT code, 3 runs (279 atoms): 14 to 21 s each on one H200.", "HISS single point with a search for lower states in our DFT code, 4 runs (279 to 280 atoms): 44 to 70 s each on one H200.", "TASK single point with a search for lower states in our DFT code, 4 runs (279 to 280 atoms): 89 to 264 s each on 16 vCPUs (AMD EPYC).", "r²SCAN relaxation in our DFT code, 7 runs (279 atoms): 11 to 26 s each on one H100.", "r²SCAN single point with a search for lower states in our DFT code, 3 runs (279 atoms): 11 to 16 s each on one H100.", "HSE06 relaxation in our DFT code, 3 runs (279 atoms): 13 to 27 s each on one H100.", "HSE06 single point with a search for lower states in our DFT code, 3 runs (279 atoms): 32 to 43 s each on one H100.", "HISS single point with a search for lower states in our DFT code, 3 runs (279 atoms): 49 to 61 s each on one H100.", "TASK single point with a search for lower states in our DFT code, 3 runs (279 atoms): 11 to 15 s each on one H100."]}